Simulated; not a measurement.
{"formula": "La2Pd4AgSn3", "space_group": "P-4m2", "property": "Bader charges", "method": {"name": "r²SCAN, with Bader's analysis of the density", "program": "our DFT code", "known_error": "In our tests on over 100 crystals, our DFT code's and VASP's mean charges of an element differed by 0.01 e in the median, and by about 0.3 e at most, in perchlorates, where our DFT code's match a calculation with all the electrons."}, "notes": ["Sites are numbered by element in the order of the structure's list, and are given only where an element's atoms differ by 0.05 e or more.", "A Bader charge is not an oxidation state: in a salt it's usually smaller, and in an alloy it also counts how the atoms share the space.", "Our own script averages the atoms' charges, and gives any maximum of the density on a bond between two like atoms of a non-metal or metalloid to those atoms.", "Electrons between the atoms, as in an electride, count as an atom's unless the density has a maximum there.", "The values leave out spin–orbit coupling."], "structure": {"cell": {"a": 4.608, "c": 10.556}, "sites": [["La", "2g", 0, 0.5, 0.251], ["Pd", "1a", 0, 0, 0], ["Pd", "1b", 0.5, 0.5, 0], ["Pd", "2g", 0, 0.5, 0.6301], ["Ag", "1c", 0.5, 0.5, 0.5], ["Sn", "1d", 0, 0, 0.5], ["Sn", "2g", 0, 0.5, 0.8743]], "relaxed_in": "r²SCAN", "starting_structure": "a calculated one from the Alexandria database"}, "values": {"mean_charges_e": {"La": 1.63, "Pd": -0.85, "Ag": -0.22, "Sn": 0.11}, "charges_of_unlike_sites_e": {"Pd1": -0.79, "Pd2": -0.81, "Pd3": -0.89, "Sn1": 0.04, "Sn2": 0.15}, "mean_basin_volumes_Å3": {"La": 23.5, "Pd": 22.4, "Ag": 20.2, "Sn": 22.5}}, "ground_state": {"method": "r²SCAN", "program": "our DFT code", "energy_above_hull_meV_per_atom": 26, "magnetic_order": "none"}, "run_times": {"this_property": ["Our DFT code, r²SCAN single point with Bader charges (10 atoms, 384 k-points): 45 s on 4 vCPUs (AMD EPYC)."]}}